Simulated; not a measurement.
{"material": "amorphous SiO₂/largely crystalline HfO₂ with an oxide layer of 75% La and 25% B", "family": "dipole layers between amorphous silica and largely crystalline hafnia", "design": {"dopant": "B", "codopant": "La", "share": 75}, "added_cations_1e14_per_cm2": {"B": 1.81, "La": 5.44}, "method": "Learned potentials made this structure. NEP89 quenched the two films, and PET-MAD relaxed them, and then, with every mass set to 25 u, melted the middle of the stack at 5000 K, held it at 3200 K for 4.5 ps, cooled it to 1400 K in 9 ps and then to 100 K, and relaxed it. r²SCAN at 500 eV (PAW, Γ point, dipole correction) then relaxed it for up to 12 steps, towards 0.12 eV/Å. Atoms tagged 0 stayed where the potentials put them, and those tagged 2 moved as one body. The undoped stacks' and crystalline oxides' values were calculated beforehand in the DFT code, with the same PAW files. A threshold shift is the vacuum step of a blank, which is the same stack with a layer of HfO₂, less this stack's.", "check_against_measurements": "This method missed its check: for six elements, differences between mean shifts were 0.32 V off, where 0.25 was allowed and predicting no change gives 0.44. That supports a large change's direction, and not its size. The other quantities are unchecked.", "limits": "There is no silicon channel, gate metal or fixed charge, and the layer was put at the interface by hand. The potentials have no explicit long-range electrostatics. PET-MAD's energies favour large dipoles more than r²SCAN's do, so it probably exaggerates differences between layers. The slab's free faces can set its gap. The melt's height is fixed by an assumed volume for each oxide, which the added thickness mostly repeats.", "note": "This is one small glass. Its step scatters from glass to glass by 0.6 to 1.2 V, depending on the layer, so only the mean of many is a prediction. A state's shares are as the DFT code divides it among the atoms, and another division would give other shares.", "zero_of_the_shifts": "The blank only adds HfO₂ to HfO₂, which should shift nothing, yet its vacuum step lies 0.26 ± 0.05 V from that of the stack with no layer, for an unknown cause. So the zero of these shifts is unsure by about that much, and those from the blank were mostly more negative than the measured ones.", "threshold_shift_of_all_cells_V": {"mean": -0.609, "standard_error": 0.068, "cells": 127, "mean_from_the_stack_with_no_layer": -0.345}, "r2SCAN": {"vacuum_step_hafnia_less_silica_eV": -1.156, "slab_gap_eV": 3.808, "highest_filled_state_shares": {"O": 0.96, "Si": 0.0, "Hf": 0.04, "La": 0.0, "B": 0.0}, "lowest_empty_state_shares": {"O": 0.42, "Si": 0.0, "Hf": 0.54, "La": 0.03, "B": 0.0}, "threshold_shift_V": -0.788, "largest_force_left_eV_per_angstrom": 0.472, "dopants": {"B": {"effective_coordination_number": 2.46, "oxygen_bond_angstrom": 1.317, "share_of_its_oxygens_on_Si": 0.4, "share_of_its_oxygens_on_Hf": 0.2}, "La": {"effective_coordination_number": 5.31, "oxygen_bond_angstrom": 2.434, "share_of_its_oxygens_on_Si": 0.56, "share_of_its_oxygens_on_Hf": 0.72}}, "Si_O_Si_bridges": 38, "oxygens_on_one_Si": 21, "O_O_bonds": 0}, "structure_from_the_learned_potentials": {"cell_angstrom": [10.5, 10.5, 30.0], "elements": "O O O O O Si Si O Si Si Si Si O O O O O O Si O O O Si O Si Si O Si Si O O O O O O Si O O O O Si O O O O Si Si Si O O O Si Si Si O O O O O O O Si O O O Si O O Si Si O O Hf Hf O Hf Hf O Hf O O O O O Hf O O O O Hf O O Hf Hf Hf Hf Hf O Hf O O Hf Hf O O O O O O O O Hf O O Hf O Hf O O O O O Hf O O Hf O O O O O Hf O O O O Hf O Hf O O O Hf O O O La O B O La O O B La O O La La O O O La O", "tags": "11100010101011010011110001001100010111001110101101010011110111000111000021212112221112111112212111112221211122222222222121111112212221112112122211111111111111111111", "positions_angstrom": [[8.202, 0.256, 10.692], [1.048, 6.865, 10.771], [1.472, 4.103, 11.322], [3.056, 2.138, 5.6], [9.836, 2.84, 7.893], [6.588, 8.017, 8.85], [0.489, 8.273, 11.342], [6.633, 6.939, 7.646], [2.992, 9.591, 10.4], [5.746, 5.693, 7.158], [5.8, 2.291, 11.657], [9.728, 3.36, 6.339], [9.808, 8.81, 10.361], [7.162, 9.206, 18.466], [7.892, 8.933, 8.695], [3.445, 0.224, 13.476], [4.562, 0.267, 6.768], [6.863, 2.815, 7.833], [8.554, 2.588, 12.884], [3.56, 0.525, 10.881], [6.063, 0.708, 11.97], [9.754, 2.755, 11.866], [1.737, 2.535, 6.434], [1.404, 1.349, 7.51], [3.181, 6.99, 7.013], [4.219, 6.96, 10.02], [0.522, 5.616, 8.842], [4.098, 9.515, 7.634], [0.59, 7.398, 14.318], [3.272, 9.766, 15.957], [2.936, 9.624, 8.786], [5.341, 8.984, 8.523], [10.031, 4.957, 6.464], [1.709, 1.764, 12.354], [1.696, 6.51, 6.612], [0.784, 2.679, 11.329], [3.842, 8.295, 10.872], [5.758, 5.366, 12.915], [3.284, 7.019, 8.648], [5.412, 4.876, 8.519], [4.295, 10.101, 14.677], [1.596, 9.431, 11.211], [7.112, 3.07, 12.239], [1.871, 3.975, 7.202], [8.822, 3.354, 14.265], [6.883, 3.196, 6.238], [6.045, 5.479, 14.486], [3.234, 1.274, 12.277], [3.531, 8.483, 6.511], [4.319, 2.537, 12.373], [0.426, 2.668, 5.478], [5.616, 8.486, 18.608], [5.512, 3.273, 8.633], [0.095, 1.511, 8.466], [2.58, 1.006, 18.654], [9.353, 5.947, 10.612], [3.997, 5.61, 10.769], [10.481, 8.007, 12.886], [6.562, 4.777, 6.109], [7.517, 8.952, 12.604], [10.357, 5.96, 14.674], [8.9, 9.876, 9.535], [9.449, 0.382, 8.368], [4.343, 6.039, 6.433], [8.344, 2.953, 5.631], [7.524, 10.477, 12.157], [5.61, 2.736, 10.133], [6.005, 7.184, 10.128], [0.892, 5.282, 7.304], [4.426, 1.811, 6.391], [4.299, 2.592, 7.814], [5.72, 2.302, 5.543], [7.395, 1.765, 24.092], [0.316, 8.542, 20.398], [2.142, 0.622, 24.511], [2.533, 2.864, 19.765], [3.894, 1.772, 24.091], [5.347, 7.897, 17.089], [3.676, 7.558, 15.802], [2.139, 5.875, 24.519], [0.392, 3.025, 22.513], [9.142, 8.315, 24.461], [7.341, 4.499, 18.851], [0.525, 3.12, 19.382], [0.317, 5.276, 20.17], [5.647, 0.621, 24.515], [2.037, 9.699, 20.824], [4.345, 1.893, 20.186], [9.361, 6.89, 20.348], [0.316, 7.13, 17.349], [6.185, 7.136, 19.519], [0.39, 5.55, 22.704], [3.89, 7.025, 24.089], [4.014, 0.987, 17.155], [9.143, 9.683, 22.982], [3.878, 10.351, 20.142], [7.511, 5.871, 20.331], [7.238, 2.038, 19.753], [7.609, 0.035, 19.908], [9.172, 1.024, 18.626], [9.14, 5.873, 24.522], [0.391, 1.768, 24.092], [5.643, 9.686, 22.986], [5.794, 10.011, 20.816], [5.642, 5.877, 24.518], [2.21, 1.881, 16.145], [2.213, 7.219, 14.184], [9.173, 9.732, 20.83], [7.394, 0.3, 22.694], [5.641, 3.064, 24.466], [9.143, 3.06, 24.474], [2.141, 9.689, 22.983], [2.139, 8.316, 24.455], [0.391, 8.276, 22.502], [7.393, 7.022, 24.091], [0.391, 0.303, 22.696], [9.142, 4.432, 23.0], [7.401, 3.023, 22.513], [5.638, 8.318, 24.461], [3.738, 4.101, 18.878], [3.893, 8.277, 22.503], [9.055, 4.363, 20.758], [8.992, 3.037, 18.949], [2.131, 4.542, 20.9], [1.492, 6.962, 19.991], [8.755, 5.055, 15.636], [8.277, 0.993, 13.246], [7.397, 8.272, 22.505], [3.891, 5.55, 22.706], [0.207, 8.376, 15.584], [3.895, 0.303, 22.699], [5.642, 4.438, 22.996], [2.144, 3.063, 24.466], [5.041, 8.704, 14.479], [5.716, 4.757, 20.842], [2.269, 6.976, 17.036], [0.39, 7.024, 24.088], [8.546, 0.017, 16.024], [5.665, 3.27, 19.32], [9.141, 0.616, 24.512], [0.042, 5.371, 18.238], [7.394, 5.549, 22.705], [2.139, 4.436, 22.995], [3.894, 3.025, 22.509], [5.216, 0.765, 15.359], [0.128, 8.844, 18.372], [7.432, 8.499, 15.874], [7.445, 6.452, 14.477], [2.299, 2.865, 15.34], [5.408, 2.406, 17.452], [7.263, 1.981, 15.829], [0.635, 1.786, 9.961], [8.788, 6.726, 16.77], [0.094, 6.048, 10.076], [0.07, 0.221, 16.979], [4.984, 10.265, 18.306], [8.934, 3.401, 16.946], [7.644, 6.666, 11.984], [3.812, 6.3, 20.258], [4.111, 8.42, 19.403], [4.658, 5.963, 15.16], [2.432, 3.814, 14.562], [2.999, 5.214, 12.65], [6.726, 4.336, 15.438]]}, "structure_after_r2SCAN": {"cell_angstrom": [10.5, 10.5, 30.0], "elements": "O O O O O Si Si O Si Si Si Si O O O O O O Si O O O Si O Si Si O Si Si O O O O O O Si O O O O Si O O O O Si Si Si O O O Si Si Si O O O O O O O Si O O O Si O O Si Si O O Hf Hf O Hf Hf O Hf O O O O O Hf O O O O Hf O O Hf Hf Hf Hf Hf O Hf O O Hf Hf O O O O O O O O Hf O O Hf O Hf O O O O O Hf O O Hf O O O O O Hf O O O O Hf O Hf O O O Hf O O O La O B O La O O B La O O La La O O O La O", "tags": "11100010101011010011110001001100010111001110101101010011110111000111000021212112221112111112212111112221211122222222222121111112212221112112122211111111111111111111", "positions_angstrom": [[8.129, 0.272, 10.666], [1.015, 6.889, 10.746], [1.468, 4.128, 11.238], [3.056, 2.138, 5.6], [9.836, 2.84, 7.893], [6.588, 8.017, 8.85], [0.437, 8.276, 11.331], [6.633, 6.939, 7.646], [2.956, 9.616, 10.398], [5.746, 5.693, 7.158], [5.758, 2.313, 11.669], [9.728, 3.36, 6.339], [9.784, 8.859, 10.359], [6.705, 9.083, 18.356], [7.892, 8.933, 8.695], [3.325, 0.161, 13.341], [4.562, 0.267, 6.768], [6.863, 2.815, 7.833], [8.54, 2.672, 12.88], [3.484, 0.591, 10.809], [6.027, 0.737, 12.001], [9.723, 2.859, 11.845], [1.737, 2.535, 6.434], [1.404, 1.349, 7.51], [3.181, 6.99, 7.013], [4.208, 7.003, 10.026], [0.522, 5.616, 8.842], [4.098, 9.515, 7.634], [0.421, 7.418, 14.283], [3.017, 9.592, 15.723], [2.936, 9.624, 8.786], [5.341, 8.984, 8.523], [10.031, 4.957, 6.464], [1.651, 1.818, 12.348], [1.696, 6.51, 6.612], [0.746, 2.729, 11.299], [3.85, 8.351, 10.867], [5.707, 5.256, 12.855], [3.284, 7.019, 8.648], [5.412, 4.876, 8.519], [4.106, 9.895, 14.498], [1.572, 9.419, 11.228], [7.068, 3.084, 12.254], [1.871, 3.975, 7.202], [8.738, 3.475, 14.249], [6.883, 3.196, 6.238], [5.944, 5.458, 14.428], [3.161, 1.293, 12.226], [3.531, 8.483, 6.511], [4.27, 2.532, 12.396], [0.426, 2.668, 5.478], [5.164, 8.37, 18.456], [5.512, 3.273, 8.633], [0.095, 1.511, 8.466], [2.089, 0.843, 18.36], [9.318, 5.977, 10.585], [3.977, 5.657, 10.766], [10.322, 7.962, 12.833], [6.562, 4.777, 6.109], [7.464, 9.012, 12.651], [10.214, 6.06, 14.918], [8.87, 9.9, 9.532], [9.449, 0.382, 8.368], [4.343, 6.039, 6.433], [8.344, 2.953, 5.631], [7.502, 10.521, 12.159], [5.579, 2.748, 10.142], [5.987, 7.199, 10.124], [0.892, 5.282, 7.304], [4.426, 1.811, 6.391], [4.299, 2.592, 7.814], [5.72, 2.302, 5.543], [6.88, 1.51, 23.82], [-0.214, 8.333, 20.117], [1.627, 0.367, 24.239], [2.056, 2.719, 19.475], [3.38, 1.517, 23.82], [5.008, 7.778, 16.931], [3.428, 7.395, 15.652], [1.624, 5.62, 24.247], [-0.123, 2.77, 22.241], [8.627, 8.06, 24.189], [6.856, 4.338, 18.612], [0.044, 2.995, 19.03], [-0.211, 5.06, 19.693], [5.132, 0.366, 24.243], [1.528, 9.444, 20.564], [3.831, 1.743, 19.897], [8.88, 6.643, 20.024], [0.07, 7.095, 17.136], [5.686, 6.99, 19.364], [-0.125, 5.296, 22.433], [3.375, 6.77, 23.817], [3.621, 0.808, 16.899], [8.628, 9.428, 22.71], [3.346, 10.183, 19.899], [6.997, 5.69, 20.106], [6.641, 1.84, 19.504], [7.11, -0.129, 19.795], [8.75, 0.796, 18.707], [8.625, 5.618, 24.25], [-0.123, 1.513, 23.82], [5.129, 9.431, 22.714], [5.245, 9.797, 20.592], [5.127, 5.622, 24.246], [1.897, 1.776, 15.858], [2.015, 7.149, 14.045], [8.66, 9.431, 20.618], [6.88, 0.045, 22.422], [5.127, 2.809, 24.194], [8.628, 2.805, 24.202], [1.626, 9.434, 22.711], [1.624, 8.061, 24.183], [-0.124, 8.022, 22.23], [6.878, 6.767, 23.819], [-0.124, 0.048, 22.424], [8.627, 4.177, 22.728], [6.887, 2.768, 22.241], [5.124, 8.063, 24.189], [3.234, 3.976, 18.605], [3.378, 8.022, 22.231], [8.587, 4.159, 20.492], [8.444, 2.762, 18.837], [1.574, 4.394, 20.596], [0.897, 6.744, 19.411], [8.614, 5.026, 15.876], [8.297, 1.057, 13.2], [6.882, 8.017, 22.233], [3.376, 5.295, 22.434], [0.092, 8.488, 15.482], [3.381, 0.048, 22.427], [5.127, 4.183, 22.725], [1.629, 2.808, 24.194], [4.796, 8.485, 14.253], [5.191, 4.572, 20.575], [2.023, 6.821, 16.874], [-0.124, 6.769, 23.816], [8.165, 0.073, 15.953], [5.157, 3.129, 19.007], [8.626, 0.362, 24.24], [-0.547, 5.187, 17.672], [6.879, 5.294, 22.433], [1.624, 4.181, 22.723], [3.379, 2.77, 22.238], [5.059, 0.466, 15.268], [-0.261, 8.811, 18.162], [7.098, 8.523, 15.751], [7.284, 6.463, 14.412], [1.93, 2.863, 15.19], [4.943, 2.296, 17.154], [6.907, 1.985, 15.52], [0.6, 1.784, 9.969], [8.42, 6.876, 16.71], [0.066, 6.065, 10.06], [-0.309, 0.255, 16.89], [4.524, 10.12, 18.131], [8.529, 3.055, 16.88], [7.582, 6.672, 11.98], [3.309, 6.148, 20.006], [3.614, 8.258, 19.163], [4.454, 5.824, 14.985], [2.005, 3.897, 14.53], [3.004, 5.174, 12.64], [6.587, 4.396, 15.496]]}, "run_times": ["melt and quench of 2 cells with the learned potential PET-MAD, 64 runs (164 atoms): 2,073 to 5,187 s each on 4 vCPUs (AMD EPYC, Intel Xeon).", "r²SCAN relaxation, 127 runs (164 atoms): 141 to 1,256 s each on 16 vCPUs (AMD EPYC, Intel Xeon).", "HSE06 single point, 4 runs (164 atoms): 614 to 1,033 s each on 16 vCPUs (Intel Xeon)."]}